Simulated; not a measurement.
{"defect": "a vacancy of N", "passivant": "H", "place": "3.9 Å into the Al₀.₂₅Ga₀.₇₅N from interface 1, the metal face, (0001), of Al₀.₂₅Ga₀.₇₅N under Si₃N₄", "stack": "Si₃N₄ on the polar faces of Al₀.₂₅Ga₀.₇₅N", "series": ["the passivants of one N vacancy (at N104, a vacancy of N) in a stack of Si₃N₄ on the polar faces of Al₀.₂₅Ga₀.₇₅N, by the passivant", "H at the N vacancy of Al₀.₂₅Ga₀.₇₅N in a stack of Si₃N₄ on the polar faces of Al₀.₂₅Ga₀.₇₅N, by its depth at interface 1, the metal face, (0001), of Al₀.₂₅Ga₀.₇₅N under Si₃N₄", "H, at the vacancy that N104 leaves in a stack of Si₃N₄ on the polar faces of Al₀.₂₅Ga₀.₇₅N, and in stacks of the same bonding, by the channel's share of Al"], "model": "The clean cell has 292 atoms and is 11.5 × 11.5 Å in the plane. It repeats 12 Å of Al₀.₂₅Ga₀.₇₅N and 11 Å of amorphous Si₃N₄, with no vacuum. In the plane the Al₀.₂₅Ga₀.₇₅N has r²SCAN's lattice constant of GaN (a = 3.184 Å). About a quarter of each plane's cations are Al, at random, but its band edges are an ordered alloy's. The film is one small network of about 3.0 g/cm³, which stands in for the glass. 10% of its atoms are H, which its band edges and permittivity leave out. Interface 1 has ten Ga–N and three Al–N bonds to the film. Interface 2 has seven N–Si bonds to the film, with three threefold N atoms left unbonded to it. Both faces' bonding was chosen by counting electrons, to fill every bond and to offset the crystal's polarisation. In r²SCAN the highest filled level, which lies mostly on N in the film, is 0.5 eV over the channel's valence edge. The cell has one twofold N atom, five fourfold N atoms and one fivefold Si atom. The cell has the bonds of a model of Si₃N₄ on the polar faces of GaN. That is one of 48 networks that were annealed by switching bonds under a model of springs, with 21 H atoms on chosen sorts of site. The learned potential PET-MAD relaxed the lowest, and r²SCAN chose among eight for a low energy, a clean gap, a small field in the channel and a usual density. The cell was aged until 47 anneals and pushes with PET-MAD proposed nothing that r²SCAN put 0.01 eV lower. r²SCAN then relaxed its atoms and its period. A real interface has many local structures, and this is only one.", "method": "Plane-wave PAW DFT in our DFT code, with waves that fade out about a cutoff of 510 eV and end at 561, the one k-point (¼, ¼, ¼) and 0.01 eV of Gaussian smearing. The meta-GGA r²SCAN and the screened hybrid HSE06 each relaxed all the atoms, at a fixed lattice. The learned potential PET-MAD, which knows no charge, relaxed 86 starts of the bare defect and 44 with the passivant, and proposed their forms. Rough neutral single points, and then the relaxed states' orbitals, suggested which charges could be stable with the Fermi level between about 0.0 and 4.0 eV on HSE06's scale below. No charge past ±4 was tried, nor past ±2 in a cell that differs from the clean one only by an O atom or an added H. r²SCAN relaxed the likeliest forms, and any that were built by rule, with the charge +3, +2, +1, 0, −1, −2, −3 or −4 when bare and +4, +2, +1, 0, −1, −2, −3 or −4 with the passivant. In each charge that the bare defect or the passivated one held, it also relaxed any new form among the lowest two that another learned potential found from those forms and 32 or more distortions. For the bare and the passivated defect that search had two rounds, whose starts and forms are counted together, repeats included. The second had more and other distortions, and handed up to twice as many forms to r²SCAN. HSE06 relaxed the lowest of them, and further starts. Each charge's lowest state was then solved again with a free spin and a search for lower electronic states. A charge counts only if it stays at the defect, and its periodic images are removed by this study's own solution of Komsa and Pasquarello's model for layered dielectrics. The single points are only of the charges that HSE06 holds. So small a cell can't show a shallow level. A layer's band edges are calculated apart, in the same functional on a k-mesh, and lined up by the potential at its inner atoms. They are the bulk material's, and lack a thin layer's confinement, though a monolayer's are those of the lone sheet. A crystal's have r²SCAN's shift from spin–orbit coupling, which nothing else has, and a glass's lie in the tails of its bands. No energy has vibrations or temperature.", "known_errors": "Against 10 measured activation energies of H₂'s reaction with dangling bonds and of the H's loss, with zero-point terms, HSE06 was 0.35 eV off on average (16% of their size). That missed our marks, but beat predicting no change between like cases. The others' mean misses were: HISS 0.36 eV (17%), r²SCAN 0.39 eV (18%). At the Si and Ge of a channel, its barriers counted from H₂ in the gas were on average 0.33 eV too low (21%), and its energies to free an H atom 0.48 eV too high (18%). Some of the measured barriers count from H₂ dissolved in the oxide, which could move that first error by 0.1 eV (6%) either way. Those are all in Si, SiGe, SiC or SiO₂, and no other material's, passivant's or step's energy was checked. r²SCAN's anharmonic X–H stretches were on average 2.6% from 12 measured ones, some of them on free surfaces. That failed our check, as it did no better between like cases than predicting no change. Against 10 measured levels of dangling bonds at Si and SiC under SiO₂, HSE06 was 0.58 eV off on average (28% of the gap). That failed our check, as it did no better between like cases than predicting no change. On Si its +1/0 levels were on average 0.31 eV too low (28%), and its 0/−1 levels 0.13 eV too high (12%). On SiC those of a C adatom over a second-layer C, which may not be the measured centre, were 2.01 eV too high (62%). On the hollow site, which was tried afterwards, its +1/0 level was 0.43 eV too low (13%), and its 0/−1 level 0.92 eV too high (28%). Against 46 measured levels of main-group defects in bulk crystals, placed in the middle of such stacks' channels, HSE06 gave a value for 43, and was 0.13 eV off on average (7% of the gap). That missed our marks, but beat predicting no change between like cases. Against 24 measured levels of transition metals placed likewise, HSE06 was 0.18 eV off on average (13% of the gap). That passed our check. Against 9 measured levels in insulators, which are less surely assigned, HSE06 gave a value for 7, and was 0.54 eV off on average (8% of the insulator's calculated gap), mostly too low. That missed our marks, but beat predicting no change between like cases. Against 36 measured valence offsets at insulators, HSE06 was 0.73 eV off on average (36% of their size), mostly too low. That missed our marks, but beat predicting no change between like cases. HSE06's isotropic hyperfine couplings were a median of 22% from 9 measured ones. That missed our marks, but beat predicting no change between like cases. This stack's HSE06 barrier for holes from Al₀.₂₅Ga₀.₇₅N into amorphous Si₃N₄, at its (0001) face, is 0.83 eV (19% of the latter layer's calculated gap) under one laboratory's measurement. This stack's HSE06 barrier for electrons from Al₀.₂₅Ga₀.₇₅N into amorphous Si₃N₄, at its (0001) face, is 0.70 eV (94%) over one laboratory's measurement. At the nitride's K centre (a dangling bond on Si with three N behind it), HSE06 had the neutral's spin on that Si, as measured, at 6 of 6 sites, and the measured negative U at 2 of 6 sites (with no value at 1). The mean of its two levels was 1.22 eV too low (27% of the gap). This is no independent check. A 4×4 k-mesh moved r²SCAN's formation energies of seven defects by up to 0.03 eV (about 1%) in a stack on Si that is 12 Å wide, and a Si vacancy's by 0.18 eV (about 5%) in one of 11 Å. The search for forms had one round unless the method says two, and it can miss a lower one, above all in a glass. After one round, a harder search put some charge over 0.1 eV lower in r²SCAN in 18 of 70 random defects, by 0.55 eV on average (19% of those formation energies) and up to 1.3. After two, a third round did so in 8 of 50 others, by 0.47 eV on average (23% of those formation energies) and up to 1.0. A state with fewer than two unpaired electrons had our DFT code's light search for lower electronic states, and its standard one lowered none of 180 such states. In 139 defects, VASP's r²SCAN levels on the same structures differed by 0.02 eV on average (0.8% of the first layer's HSE06 gap). In 73 cases drawn at random, a wider search from another seed found a passivated form over 0.1 eV lower in r²SCAN for 21, by up to 3.44 eV (74% of its binding energy). In 69 cases, VASP's r²SCAN binding energy on the same structures differed by 0.03 eV on average (0.5%).", "notes": ["In HSE06's charge +2 the passivant is beyond a covalent bond's length from every atom of the stack.", "The lone interstitial: In HSE06's charge +1 it brings the new bonds N5–Al50 and N65–H293. In HSE06's charge −1 it brings the new bonds Al50–H293, Al51–H293 and Al56–H293.", "In HSE06 the valence band of amorphous Si₃N₄ reaches into the gap of Al₀.₂₅Ga₀.₇₅N, to 0.79 eV, so a level or a Fermi level under that lies in that band.", "With the passivant: At a level outside the gap of Al₀.₂₅Ga₀.₇₅N, one of the two charges would in time give its carrier to those bands. It stays at the defect here, since this thin cell's gap is wider or its own atoms hold it."], "conventions": "Edges, levels and orbitals count from each functional's own valence edge of Al₀.₂₅Ga₀.₇₅N, where that layer comes nearest to the bare defect, though a lone interstitial inside that layer counts from the edge at its own place. A built-in field makes that edge vary with depth, which moves any energy that changes the charge. A binding energy is what it takes to remove the passivant, and a reaction energy is negative where passivation gives energy off. An energy at an edge or at mid-gap has the Fermi level there in Al₀.₂₅Ga₀.₇₅N, and each defect in its lowest held charge. Atoms keep their numbers in the clean stack, added ones follow those, and z runs across the layers. Each near atom is at its periodic image nearest the defect, so a bond may cross the cell's edge. An IAO charge is an atom's charge in our DFT code's intrinsic atomic orbitals.", "band_edges_eV": {"HSE06": {"Al₀.₂₅Ga₀.₇₅N": {"valence": 0.0, "conduction": 3.72}, "amorphous Si₃N₄": {"valence": 0.79, "conduction": 5.24}}, "HISS": {"Al₀.₂₅Ga₀.₇₅N": {"valence": 0.0, "conduction": 4.6}, "amorphous Si₃N₄": {"valence": 0.72, "conduction": 6.0}}, "TASK": {"Al₀.₂₅Ga₀.₇₅N": {"valence": 0.0, "conduction": 3.68}, "amorphous Si₃N₄": {"valence": 0.89, "conduction": 5.4}}, "r²SCAN": {"Al₀.₂₅Ga₀.₇₅N": {"valence": 0.0, "conduction": 2.9}, "amorphous Si₃N₄": {"valence": 0.85, "conduction": 4.4}}, "G₀W₀ from HSE06, in the bulk crystal, on HSE06's scale, with no like correction to the defect's levels": {"known_error": "G₀W₀'s edges aren't shown to be better than the hybrids'. It has no vertex terms or vibrations, its gap of Si is 1.41 eV, or 26% over the 1.12 measured at room temperature, and a start from r²SCAN made seven crystals' gaps 6 to 15% narrower.", "Al₀.₂₅Ga₀.₇₅N": {"valence": -0.83, "conduction": 3.66}}}, "binding_energy_eV": {"against a free H atom": {"with both in charge +2": {"HSE06": 3.34, "HISS": 3.46, "r²SCAN": 3.39}, "with both in charge +1": {"HSE06": 1.43, "HISS": 1.49, "r²SCAN": 1.6}, "with both in charge 0": {"HSE06": 2.48, "HISS": 2.59, "r²SCAN": 2.54}, "with both in charge −1": {"HSE06": 1.82, "HISS": 1.93, "r²SCAN": 1.93}, "at the valence edge": {"HSE06": 2.65, "HISS": 2.36, "r²SCAN": 3.29}, "at mid-gap": {"HSE06": 2.06, "HISS": 2.18, "r²SCAN": 2.0}, "at the conduction edge": {"HSE06": 2.04, "HISS": 1.93, "r²SCAN": 2.33}}, "against interstitial H, as found at one place 5.8 Å into the Al₀.₂₅Ga₀.₇₅N": {"at the valence edge, where HSE06 gives that the charge +1": {"HSE06": -1.38, "r²SCAN": -0.14}, "at mid-gap, where HSE06 gives that the charge +1": {"HSE06": -0.11, "r²SCAN": 0.01}, "at the conduction edge, where HSE06 gives that the charge −1": {"HSE06": 0.81, "r²SCAN": 1.28}}}, "reaction_energy_at_mid-gap_eV": {"exchanging atoms with H₂ molecules": {"HSE06": 0.2, "HISS": 0.08, "r²SCAN": 0.34}}, "effect on the gap of Al₀.₂₅Ga₀.₇₅N": {"bare, it has a deep level in the gap; with the passivant, it has a deep level in the gap": ["HSE06", "HISS", "TASK", "r²SCAN"]}, "lowest_held_charges_as_the_Fermi_level_rises_through_that_gap": {"bare": {"HSE06": ["+3", "+1", "0", "−1"], "HISS": ["+3", "+1", "0", "−1"], "TASK": ["+3", "+1", "0", "−1"], "r²SCAN": ["+3", "+1", "0", "−1"]}, "passivated": {"HSE06": ["+2", "0"], "HISS": ["+2", "0", "−1"], "TASK": ["+2", "0", "−1"], "r²SCAN": ["+2", "0"]}}, "charge_transition_levels_eV": {"bare": {"+3/+2, which are never the lowest together in HSE06": {"HSE06": 0.69, "HISS": 1.1, "TASK": 0.19, "r²SCAN": 0.09}, "+3/+1": {"HSE06": 0.64, "HISS": 1.06, "TASK": 0.11, "r²SCAN": 0.08}, "+2/+1, which are never the lowest together in HSE06": {"HSE06": 0.59, "HISS": 1.02, "TASK": 0.02, "r²SCAN": 0.06}, "+1/0": {"HSE06": 3.02, "HISS": 3.55, "TASK": 2.58, "r²SCAN": 2.35}, "0/−1": {"HSE06": 3.28, "HISS": 3.84, "TASK": 2.87, "r²SCAN": 2.69}}, "passivated": {"+2/+1, which are never the lowest together in HSE06": {"HSE06": 2.49, "HISS": 2.99, "TASK": 2.11, "r²SCAN": 1.84}, "+2/0": {"HSE06": 2.23, "HISS": 2.72, "TASK": 1.8, "r²SCAN": 1.63}, "+1/0, which are never the lowest together in HSE06": {"HSE06": 1.97, "HISS": 2.46, "TASK": 1.5, "r²SCAN": 1.41}, "0/−1": {"HSE06": 3.94, "HISS": 4.49, "TASK": 3.63, "r²SCAN": 3.3}}}, "agreement_of_the_functionals": {"spread_of_the_binding_energy_at_mid-gap": "0.18 eV, or 9% of HSE06's binding energy", "all_give_the_reaction_with_the_elements_one_sign": true}, "bare_at_mid-gap_in_HSE06": [{"charge": "+1", "net_spin_moment_mu_B": 0, "atoms": [{"atom": "Ga89", "bonds_angstrom": {"N75": 1.944, "N73": 1.944, "N63": 1.955}, "bond_angles_degrees": [108.0, 109.7, 110.7], "iao_charge": 0.64, "iao_charge_in_the_clean_stack": 0.85}, {"atom": "Ga108", "bonds_angstrom": {"N133": 1.901, "N102": 1.934, "N101": 1.938}, "bond_angles_degrees": [106.3, 109.0, 111.4], "iao_charge": 0.69, "iao_charge_in_the_clean_stack": 0.85}, {"atom": "Ga118", "bonds_angstrom": {"N123": 1.92, "N96": 1.931, "N103": 1.947}, "bond_angles_degrees": [107.3, 109.5, 111.2], "iao_charge": 0.67, "iao_charge_in_the_clean_stack": 0.85}, {"atom": "Ga120", "bonds_angstrom": {"N105": 1.902, "N97": 1.904, "N135": 1.941}, "bond_angles_degrees": [114.2, 115.4, 116.1], "iao_charge": 0.8, "iao_charge_in_the_clean_stack": 0.85}, {"atom": "N96", "bonds_angstrom": {"Al81": 1.895, "Ga118": 1.931, "Ga111": 1.955, "Ga110": 1.977}, "bond_angles_degrees": [107.0, 108.4, 108.8, 109.4, 110.4, 112.7], "iao_charge": -0.9, "iao_charge_in_the_clean_stack": -0.91}, {"atom": "N101", "bonds_angstrom": {"Al113": 1.909, "Ga108": 1.938, "Ga86": 1.94, "Ga115": 1.943}, "bond_angles_degrees": [106.7, 107.0, 109.1, 110.2, 111.4, 112.2], "iao_charge": -0.9, "iao_charge_in_the_clean_stack": -0.91}, {"atom": "N102", "bonds_angstrom": {"Al116": 1.914, "Ga108": 1.934, "Ga87": 1.95, "Ga119": 1.956}, "bond_angles_degrees": [106.4, 108.0, 109.1, 110.7, 110.9, 111.6], "iao_charge": -0.9, "iao_charge_in_the_clean_stack": -0.91}, {"atom": "N103", "bonds_angstrom": {"Al88": 1.898, "Ga118": 1.947, "Ga115": 1.953, "Ga107": 1.988}, "bond_angles_degrees": [107.4, 108.0, 109.4, 110.3, 110.4, 111.3], "iao_charge": -0.9, "iao_charge_in_the_clean_stack": -0.91}], "distances_across_the_defect_angstrom": {"Ga89–Ga118": 3.0, "Ga89–Ga108": 3.03, "Ga108–Ga118": 3.21, "Ga118–Ga120": 3.41, "Ga89–Ga120": 3.45, "Ga108–Ga120": 3.47}, "new_bonds_angstrom": {"N96–Ga118": 1.93, "N101–Ga108": 1.94, "N102–Ga108": 1.93, "N103–Ga118": 1.95, "Ga108–N133": 1.9, "Ga118–N123": 1.92}, "broken_bonds_angstrom": {"N96–Ga108": 4.92, "N101–Ga118": 3.79, "N102–Ga118": 4.93, "N103–Ga108": 3.74, "Ga108–N123": 3.74, "Ga118–N133": 3.68}, "largest_move_of_a_host_atom_angstrom": {"within 5 Å": 3.22, "beyond": 0.03}, "localised_orbitals": [{"eV": 3.48, "spin": "both", "filling": 0.0, "share_on_the_near_atoms": 0.74, "largest_shares": {"Ga120": 0.28, "Ga89": 0.08, "N135": 0.07, "Ga108": 0.06}}, {"eV": 3.95, "spin": "both", "filling": 0.0, "share_on_the_near_atoms": 0.77, "largest_shares": {"Ga108": 0.21, "Ga118": 0.18, "Ga89": 0.07, "N102": 0.06}}, {"eV": 4.16, "spin": "both", "filling": 0.0, "share_on_the_near_atoms": 0.39, "largest_shares": {"Ga89": 0.09, "Ga118": 0.08, "N75": 0.04, "Ga108": 0.03}}], "included_correction_for_periodic_images_eV": 0.11}], "passivated_in_HSE06": [{"charge": "+2", "net_spin_moment_mu_B": 0, "atoms": [{"atom": "H293", "bonds_angstrom": {}, "iao_charge": -0.17}], "largest_move_of_a_host_atom_angstrom": {"within 5 Å": 0.43, "beyond": 0.06}, "localised_orbitals": [{"eV": 3.3, "spin": "both", "filling": 0.0, "share_on_the_near_atoms": 0.65, "largest_shares": {"Ga120": 0.22, "H293": 0.14, "N135": 0.07, "N97": 0.06}}], "included_correction_for_periodic_images_eV": 0.43, "near_atoms_angstrom": {"H293": [-0.73, -0.69, -0.94], "Ga120": [-0.11, 1.71, 0.11], "Ga108": [0.8, -1.89, -0.24], "N123": [0.69, -1.69, 1.63], "Ga149": [-0.66, -0.43, 2.33], "N135": [-0.2, 1.44, 1.99], "N97": [1.57, 1.84, -0.75], "Ga118": [-2.63, -1.06, -0.25], "N96": [2.44, -1.24, -0.91], "Ga111": [2.88, 0.51, -0.15], "N133": [-2.39, -0.95, 1.6], "Ga89": [-0.66, -0.53, -2.93], "N105": [-1.54, 2.55, -0.77], "N126": [2.9, 0.46, 1.8], "N75": [-0.23, 1.27, -3.36], "Al141": [2.4, -1.27, 2.4], "Ga82": [1.55, 1.79, -2.74]}}, {"charge": "+1", "net_spin_moment_mu_B": 1, "atoms": [{"atom": "H293", "bonds_angstrom": {"Ga120": 1.692}, "iao_charge": -0.14}], "new_bonds_angstrom": {"Ga120–H293": 1.69}, "largest_move_of_a_host_atom_angstrom": {"within 5 Å": 0.26, "beyond": 0.06}, "hirshfeld_spins": {"Ga89": 0.21, "Ga118": 0.2, "Ga120": 0.08, "N73": 0.07}, "hyperfine_couplings_MHz": [{"atom": "Ga118", "isotope": "Ga-69", "isotropic": 637.5, "principal_values": [586.9, 588.8, 736.7]}, {"atom": "Ga89", "isotope": "Ga-69", "isotropic": 617.9, "principal_values": [561.3, 563.5, 728.9]}, {"atom": "Ga120", "isotope": "Ga-69", "isotropic": 315.4, "principal_values": [288.2, 289.0, 369.1]}, {"atom": "H293", "isotope": "H-1", "isotropic": 111.3, "principal_values": [101.8, 103.3, 128.7]}], "localised_orbitals": [{"eV": 1.39, "spin": "up", "filling": 1.0, "share_on_the_near_atoms": 0.71, "largest_shares": {"Ga89": 0.18, "Ga118": 0.16, "H293": 0.15, "N73": 0.08}}, {"eV": 2.85, "spin": "down", "filling": 0.0, "share_on_the_near_atoms": 0.72, "largest_shares": {"Ga89": 0.17, "H293": 0.15, "Ga118": 0.15, "N73": 0.06}}], "included_correction_for_periodic_images_eV": 0.11}, {"charge": "0", "net_spin_moment_mu_B": 0, "atoms": [{"atom": "H293", "bonds_angstrom": {"Ga120": 1.573, "Ga108": 1.905}, "bond_angles_degrees": [160.8], "iao_charge": -0.17}], "new_bonds_angstrom": {"Ga89–Ga118": 2.73, "Ga108–H293": 1.91, "Ga120–H293": 1.57}, "largest_move_of_a_host_atom_angstrom": {"within 5 Å": 0.35, "beyond": 0.1}, "localised_orbitals": [{"eV": 1.22, "spin": "both", "filling": 1.0, "share_on_the_near_atoms": 0.64, "largest_shares": {"Ga89": 0.18, "Ga118": 0.15, "H293": 0.13, "N73": 0.07}}], "included_correction_for_periodic_images_eV": 0.0}, {"charge": "−1", "net_spin_moment_mu_B": 1, "atoms": [{"atom": "H293", "bonds_angstrom": {"Ga120": 1.581, "Ga108": 1.85}, "bond_angles_degrees": [161.3], "iao_charge": -0.14}], "new_bonds_angstrom": {"Ga89–Ga118": 2.6, "Ga108–H293": 1.85, "Ga120–H293": 1.58}, "largest_move_of_a_host_atom_angstrom": {"within 5 Å": 0.3, "beyond": 0.14}, "hirshfeld_spins": {"Ga108": 0.23, "Ga118": 0.12, "Ga120": 0.09, "Ga89": 0.07}, "hyperfine_couplings_MHz": [{"atom": "Ga108", "isotope": "Ga-69", "isotropic": 2145.9, "principal_values": [2082.0, 2084.5, 2271.2]}, {"atom": "Ga118", "isotope": "Ga-69", "isotropic": 730.9, "principal_values": [702.8, 709.4, 780.3]}, {"atom": "Ga120", "isotope": "Ga-69", "isotropic": 511.5, "principal_values": [490.1, 492.1, 552.3]}, {"atom": "Ga89", "isotope": "Ga-69", "isotropic": -211.9, "principal_values": [-229.9, -220.3, -185.4]}], "localised_orbitals": [{"eV": 1.56, "spin": "up", "filling": 1.0, "share_on_the_near_atoms": 0.64, "largest_shares": {"Ga89": 0.18, "Ga118": 0.14, "H293": 0.14, "N73": 0.08}}, {"eV": 1.75, "spin": "down", "filling": 1.0, "share_on_the_near_atoms": 0.64, "largest_shares": {"Ga89": 0.2, "Ga118": 0.15, "H293": 0.13, "N73": 0.08}}, {"eV": 3.6, "spin": "up", "filling": 1.0, "share_on_the_near_atoms": 0.7, "largest_shares": {"Ga108": 0.19, "Ga118": 0.11, "H293": 0.11, "Ga89": 0.07}}], "included_correction_for_periodic_images_eV": 0.1}], "hydrogen's_vibrations_in_r²SCAN": {"charge": "0", "harmonic_modes_of_its_H_with_all_other_atoms_held_per_cm": [667, 791, 1906], "their_zero_point_energy_eV": {"H": 0.209, "D": 0.148}}, "higher_forms_with_the_passivant": {"charge +2": {"r²SCAN": [{"eV_higher": 1.01, "net_spin_moment_mu_B": 0, "new_bonds_angstrom": {"Ga89–Ga108": 2.55, "Ga108–H293": 1.93, "N123–H293": 1.02}, "broken_bonds_angstrom": {"Ga108–N123": 2.74}}, {"eV_higher": 1.08, "net_spin_moment_mu_B": 0, "new_bonds_angstrom": {"N103–H293": 1.01, "Ga108–Ga120": 2.73, "Ga108–H293": 1.94}, "broken_bonds_angstrom": {"N103–Ga108": 2.86}}, {"eV_higher": 1.11, "net_spin_moment_mu_B": 0, "new_bonds_angstrom": {"N133–H293": 1.02, "Ga146–H293": 1.93}, "broken_bonds_angstrom": {"N133–Ga146": 2.65}}, {"eV_higher": 1.47, "net_spin_moment_mu_B": 0, "new_bonds_angstrom": {"N75–H293": 1.03}}, {"eV_higher": 1.62, "net_spin_moment_mu_B": 0, "new_bonds_angstrom": {"N105–H293": 1.02, "Ga114–H293": 1.86}, "broken_bonds_angstrom": {"N105–Ga114": 2.74}}]}, "charge +1": {"r²SCAN": [{"eV_higher": 1.03, "net_spin_moment_mu_B": 1, "new_bonds_angstrom": {"N75–H293": 1.01, "Ga89–Ga108": 2.65, "Ga89–Ga118": 2.59}, "broken_bonds_angstrom": {"N75–Ga89": 2.92}}, {"eV_higher": 1.23, "net_spin_moment_mu_B": 1, "new_bonds_angstrom": {"Ga89–Ga118": 2.7, "N133–H293": 1.02, "Ga146–H293": 1.93}, "broken_bonds_angstrom": {"N133–Ga146": 2.62}}]}, "charge 0": {"r²SCAN": [{"eV_higher": 0.42, "net_spin_moment_mu_B": 0, "new_bonds_angstrom": {"Ga89–H293": 1.69, "Ga108–Ga120": 2.75, "Ga118–H293": 1.66}}, {"eV_higher": 0.66, "net_spin_moment_mu_B": 0, "new_bonds_angstrom": {"Ga89–H293": 1.68, "Ga108–H293": 1.68, "Ga118–Ga120": 2.78}}, {"eV_higher": 0.76, "net_spin_moment_mu_B": 0, "new_bonds_angstrom": {"Ga89–Ga120": 2.84, "Ga108–H293": 1.75, "Ga118–H293": 1.64}}, {"eV_higher": 1.45, "net_spin_moment_mu_B": 0, "new_bonds_angstrom": {"Ga89–Ga118": 2.64, "N105–H293": 1.02, "Ga108–Ga120": 2.56}, "broken_bonds_angstrom": {"N105–Ga120": 2.99}}, {"eV_higher": 1.74, "net_spin_moment_mu_B": 0, "new_bonds_angstrom": {"N75–H293": 1.01, "Ga89–Ga108": 2.69, "Ga89–Ga118": 2.47, "Ga108–Ga120": 2.76}, "broken_bonds_angstrom": {"N75–Ga89": 2.95}}, {"eV_higher": 1.83, "net_spin_moment_mu_B": 0, "new_bonds_angstrom": {"N63–H293": 1.02, "Ga89–Ga118": 2.45, "Ga108–Ga120": 2.77}, "broken_bonds_angstrom": {"N63–Ga89": 2.91}}, {"eV_higher": 2.07, "net_spin_moment_mu_B": 0, "new_bonds_angstrom": {"Ga89–Ga118": 2.54, "Ga108–Ga120": 2.72, "N133–H293": 1.02, "Ga146–H293": 1.94}, "broken_bonds_angstrom": {"N133–Ga146": 2.6}}]}, "charge −1": {"r²SCAN": [{"eV_higher": 0.03, "net_spin_moment_mu_B": 1, "new_bonds_angstrom": {"Ga89–Ga108": 2.59, "Ga118–H293": 1.84, "Ga120–H293": 1.58}}, {"eV_higher": 0.54, "net_spin_moment_mu_B": 1, "new_bonds_angstrom": {"Ga89–H293": 1.65, "Ga108–Ga118": 2.68, "Ga120–H293": 1.78}}]}}, "charges_tried_and_not_held_with_the_passivant": {"r²SCAN": {"−3": "the charge or a change of bonds went elsewhere in the stack", "−4": "the charge or a change of bonds went elsewhere in the stack"}}, "run_times": ["r²SCAN relaxation in our DFT code, 53 runs (291 to 293 atoms): 58 to 1,331 s each on 16 vCPUs (AMD EPYC, AMD EPYC 9755, Intel Xeon).", "search of the defect's forms with the learned potential PET-MAD, 6 runs (291 to 293 atoms): 363 to 520 s each on 16 vCPUs (AMD EPYC, Intel Xeon).", "r²SCAN single point with a search for lower states in our DFT code, 9 runs (291 to 293 atoms): 136 to 1,064 s each on 16 vCPUs (AMD EPYC, AMD EPYC 9755, Intel Xeon, Intel Xeon Platinum 8259CL).", "r²SCAN rough single points on the proposed forms in our DFT code, 18 runs (291 to 293 atoms): 44 to 210 s each on 16 vCPUs (AMD EPYC, AMD EPYC 9755, Intel Xeon, Intel Xeon 6975P-C).", "relaxations with a learned potential, and not DFT, 26 runs (291 to 293 atoms): 6 to 18 s each on one shared H100.", "HSE06 relaxation in our DFT code (292 atoms): 342 s on 16 vCPUs (AMD EPYC).", "HSE06 single point with a search for lower states in our DFT code, 4 runs (292 to 293 atoms): 33 to 58 s each on one H200.", "HSE06 relaxation in our DFT code, 12 runs (291 to 292 atoms): 16 to 33 s each on one H100.", "HSE06 relaxation in our DFT code, 2 runs (291 atoms): 1,040 to 1,756 s each on 32 vCPUs (Intel Xeon).", "HSE06 single point with a search for lower states in our DFT code, 5 runs (291 atoms): 722 to 2,208 s each on 32 vCPUs (AMD EPYC, AMD EPYC 9755, Intel Xeon).", "HISS single point with a search for lower states in our DFT code, 5 runs (291 atoms): 696 to 1,662 s each on 32 vCPUs (AMD EPYC, Intel Xeon).", "HISS single point with a search for lower states in our DFT code (292 atoms): 59 s on one H200.", "TASK single point with a search for lower states in our DFT code, 6 runs (291 to 292 atoms): 134 to 829 s each on 16 vCPUs (AMD EPYC, AMD EPYC 9755, Intel Xeon, Intel Xeon 6975P-C).", "r²SCAN relaxation in our DFT code, 40 runs (292 atoms): 11 to 38 s each on one H100.", "r²SCAN single point with a search for lower states in our DFT code, 5 runs (292 atoms): 13 to 22 s each on one H100.", "HSE06 single point with a search for lower states in our DFT code, 4 runs (292 atoms): 36 to 47 s each on one H100.", "HISS single point with a search for lower states in our DFT code, 4 runs (292 atoms): 51 to 59 s each on one H100.", "TASK single point with a search for lower states in our DFT code, 4 runs (292 atoms): 13 to 18 s each on one H100.", "r²SCAN displacements of hydrogen in our DFT code (292 atoms): 279 s on 16 vCPUs (Intel Xeon 6975P-C).", "HSE06 relaxation in our DFT code, 5 runs (293 atoms): 14 to 27 s each on one H200."]}